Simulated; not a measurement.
{"formula": "Nb3Mo3Si2", "space_group": "R32", "property": "relaxed structure and formation energy", "method": {"name": "r²SCAN", "program": "dft", "known_error": "On alloys and other crystals with few anions or none in our tests, it missed measured formation enthalpies by 0.05 eV per atom and volumes by 1.5% on average. Its competing phases and elements may have used any of our builds. Put on one zero, their energies agreed within 0.13 meV per atom in nine of ten, but about one magnetic run in fifty ended in another state."}, "notes": ["A learned potential took the relaxation's first steps, and DFT finished it. No distortion of lower symmetry was looked for, except any that an order of spins or orbitals brings, so the crystal may be unstable against one.", "The hull is built from a list of measured and predicted phases of these elements, in the same method. Most of those were relaxed by a learned potential and then loosely by DFT, which in a few left the potential's cell as it was.", "In our tests the cohesive energies of 22 transition metals missed by 0.4 eV per atom on average, and a compound carries its elements' errors in proportion.", "The states at the Fermi level are averaged over about 0.1 eV.", "The formation energy is relative to bcc Nb, bcc Mo and diamond Si.", "Our list of phases has no other structure of this formula, so none was compared."], "structure": {"cell": {"a": 7.047, "c": 8.645}, "sites": [["Nb", "9d", 0.2516, 0, 0], ["Mo", "9e", 0.7514, 0, 0.5], ["Si", "6c", 0, 0, 0.2499]], "relaxed_in": "r²SCAN", "before_relaxation": {"source": "a guess, made by putting other elements into another crystal's structure, and relaxing or resizing it with learned potentials", "space_group": "R32", "cell": {"a": 7.048, "c": 8.649}, "sites": [["Nb", "9d", 0.2523, 0, 0], ["Mo", "9e", 0.7502, 0, 0.5], ["Si", "6c", 0, 0, 0.2506]]}}, "values": {"formation_energy_eV_per_atom": -0.442, "energy_above_hull_meV_per_atom": 39, "cohesive_energy_eV_per_atom": 6.13, "band_gap_eV": 0.0, "states_at_fermi_level_per_eV_per_atom": 0.35, "unenhanced_sommerfeld_coefficient_mJ_per_K2_per_mol_of_atoms": 0.81, "density_g_per_cm3": 8.34, "volume_Å3_per_atom": 15.49, "magnetic_order": "none", "dimensions_of_bonding": 3, "is_polar": false, "nearest_neighbours_Å": {"Nb–Mo": 2.49, "Nb–Si": 2.78}, "neighbours": {"Nb": "6 Mo (2 at 2.49, 2 at 3.04 and 2 at 3.06 Å), 4 Si (2 at 2.78 and 2 at 2.79 Å) and 4 Nb (2 at 3.05 and 2 at 3.07 Å)", "Mo": "6 Nb (2 at 2.49, 2 at 3.04 and 2 at 3.06 Å), 4 Si (2 at 2.78 and 2 at 2.79 Å) and 4 Mo (2 at 3.03 and 2 at 3.06 Å)", "Si": "6 Nb (3 at 2.78 and 3 at 2.79 Å) and 6 Mo (3 at 2.78 and 3 at 2.79 Å) [icosahedron]"}, "lowest_mixture_of_other_formulas": [{"formula": "NbMoSi", "space_group": "P-62m", "share_of_atoms": 0.5, "formation_energy_eV_per_atom": -0.586, "structure_is_from": "OQMD"}, {"formula": "NbMo3", "space_group": "Fm-3m", "share_of_atoms": 0.278, "formation_energy_eV_per_atom": -0.089, "structure_is_from": "OQMD"}, {"formula": "Nb5Si3", "space_group": "I4/mcm", "share_of_atoms": 0.222, "formation_energy_eV_per_atom": -0.738, "structure_is_from": "the Materials Project"}], "energy_above_that_mixture_meV_per_atom": 39}, "notes_on_the_results": {"notes": ["The relaxed crystal is itself among the listed phases, one built by analogy with a form of V₃Mo₃Si₂.", "No lower state came from starting with parallel spins."]}, "run_times": {"relaxation_and_ground_state": ["The learned potential PET-MAD, first guess at the structure, which DFT may not use (8 atoms): 13 s on 4 vCPUs (AMD EPYC).", "r²SCAN single point, 5 runs (8 atoms): from 8 s (256 k-points, light settings) to 17 s (686 k-points) on 4 vCPUs (AMD EPYC), summing to 63 s.", "r²SCAN relaxation (8 atoms, 500 k-points, 4 steps): 8 s on 16 vCPUs (AMD EPYC).", "r²SCAN single point with band energies (8 atoms, 500 k-points, bands at 213 k-points): 12 s on 16 vCPUs (AMD EPYC).", "Together these used 10 vCPU-minutes."]}}